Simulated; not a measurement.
{"formula": "Dy4Rh7Ge6", "space_group": "Im-3m", "property": "shifts of the vibrations at Γ with pressure", "method": {"name": "harmonic modes at Γ, from force constants by perturbation theory in r²SCAN, in cells with 2% less and more volume, with the shape and atoms relaxed", "program": "Our DFT code, with our own scripts for the modes and their slopes", "known_error": "In our only test on a metal, Sb, the slope was nearly twice the measured one, while in 14 insulators without moments, half of 62 measured slopes, all under 10 cm⁻¹ per GPa, were met within 0.4."}, "notes": ["A Grüneisen parameter is −d ln ν/d ln V, and a slope is that times the frequency over the bulk modulus, both at zero pressure and 0 K.", "In our tests, two codes' Grüneisen parameters differed by up to 0.15 for lines above 170 cm⁻¹, and mostly by up to 0.4 for those from 90 to 150, and none under 90 was compared. For a line near 90 cm⁻¹ that pressure softens fast, they were −5.9 and −4.4.", "In our tests on 20 non-magnetic metals in r²SCAN, 1.5 times the k-points along each axis changed the highest line's Grüneisen parameter by 3% or less in 18, and by 10 and 14% in the other two.", "The k-points can move a metal's low modes far: in our tests a denser mesh raised one by half in one metal, and made a large imaginary one real in another.", "Our tests of these vibrations against measurement had no crystal with a partly filled 4f shell in the core.", "The remaining notes are on the crystal's structure and ground state.", "Dy is calculated as trivalent, with its 4f electrons held in the core, so their moment and levels are left out. Its PAW file is pslibrary's, regenerated with an added f projector that was set by agreement with VASP."], "caution": "Some of these results are doubtful; see the notes after them.", "structure": {"cell": {"a": 8.34}, "sites": [["Dy", "8c", 0.25, 0.25, 0.25], ["Rh", "2a", 0, 0, 0], ["Rh", "12d", 0.25, 0, 0.5], ["Ge", "12e", 0.3226, 0, 0]], "relaxed_in": "r²SCAN", "starting_structure": "a calculated one from the Materials Project"}, "values": {"highest_mode_slope_cm-1_per_GPa": 2.7, "highest_mode_gruneisen_parameter": 1.55, "least_gruneisen_parameter_of_modes_from_50_cm-1": 1.3, "modes": [{"frequency_cm-1": 62, "symmetry": "T1u", "allowed_in": "infrared", "gruneisen_parameter": 1.9, "slope_cm-1_per_GPa": 0.8, "kinetic_energy_and_motion": "Dy 67%, Ge 18%"}, {"frequency_cm-1": 89, "symmetry": "T2u", "allowed_in": "neither Raman nor infrared", "gruneisen_parameter": 1.5, "slope_cm-1_per_GPa": 0.9, "kinetic_energy_and_motion": "Dy 78%, Ge 20%"}, {"frequency_cm-1": 94, "symmetry": "A2u", "allowed_in": "neither Raman nor infrared", "gruneisen_parameter": 2.4, "slope_cm-1_per_GPa": 1.6, "kinetic_energy_and_motion": "Dy 100%"}, {"frequency_cm-1": 111, "symmetry": "T1u", "allowed_in": "infrared", "gruneisen_parameter": 4.0, "slope_cm-1_per_GPa": 3.0, "kinetic_energy_and_motion": "Rh 78%, Dy 19%"}, {"frequency_cm-1": 120, "symmetry": "Eu", "allowed_in": "neither Raman nor infrared", "gruneisen_parameter": 1.9, "slope_cm-1_per_GPa": 1.6, "kinetic_energy_and_motion": "Dy 100%"}, {"frequency_cm-1": 138, "symmetry": "T1g", "allowed_in": "neither Raman nor infrared", "gruneisen_parameter": 1.3, "slope_cm-1_per_GPa": 1.2, "kinetic_energy_and_motion": "Rh 85%"}, {"frequency_cm-1": 141, "symmetry": "T1u", "allowed_in": "infrared", "gruneisen_parameter": 2.7, "slope_cm-1_per_GPa": 2.6, "kinetic_energy_and_motion": "Dy 53%, Rh 32%, Ge 15%"}, {"frequency_cm-1": 143, "symmetry": "Eg", "allowed_in": "Raman", "gruneisen_parameter": 1.7, "slope_cm-1_per_GPa": 1.7, "kinetic_energy_and_motion": "Ge 64%, Rh 36%"}, {"frequency_cm-1": 154, "symmetry": "T1u", "allowed_in": "infrared", "gruneisen_parameter": 1.7, "slope_cm-1_per_GPa": 1.8, "kinetic_energy_and_motion": "Rh 48%, Ge 31%, Dy 20%"}, {"frequency_cm-1": 161, "symmetry": "T2g", "allowed_in": "Raman", "gruneisen_parameter": 1.6, "slope_cm-1_per_GPa": 1.7, "kinetic_energy_and_motion": "Rh 66%, Ge 34%"}, {"frequency_cm-1": 161, "symmetry": "T2u", "allowed_in": "neither Raman nor infrared", "gruneisen_parameter": 1.8, "slope_cm-1_per_GPa": 2.0, "kinetic_energy_and_motion": "Rh 97%"}, {"frequency_cm-1": 164, "symmetry": "A2g", "allowed_in": "neither Raman nor infrared", "gruneisen_parameter": 1.8, "slope_cm-1_per_GPa": 2.0, "kinetic_energy_and_motion": "Rh 100%; stretches Rh–Ge"}, {"frequency_cm-1": 194, "symmetry": "T1g", "allowed_in": "neither Raman nor infrared", "gruneisen_parameter": 1.67, "slope_cm-1_per_GPa": 2.2, "kinetic_energy_and_motion": "Ge 85%; stretches Rh–Ge"}, {"frequency_cm-1": 199, "symmetry": "T1u", "allowed_in": "infrared", "gruneisen_parameter": 1.89, "slope_cm-1_per_GPa": 2.6, "kinetic_energy_and_motion": "Ge 59%, Rh 40%; stretches Rh–Ge"}, {"frequency_cm-1": 209, "symmetry": "A1g", "allowed_in": "Raman", "gruneisen_parameter": 1.63, "slope_cm-1_per_GPa": 2.3, "kinetic_energy_and_motion": "Ge 100%; stretches Rh–Ge"}, {"frequency_cm-1": 210, "symmetry": "T2g", "allowed_in": "Raman", "gruneisen_parameter": 1.6, "slope_cm-1_per_GPa": 2.3, "kinetic_energy_and_motion": "Ge 66%, Rh 34%; stretches Rh–Ge"}, {"frequency_cm-1": 223, "symmetry": "T2u", "allowed_in": "neither Raman nor infrared", "gruneisen_parameter": 1.42, "slope_cm-1_per_GPa": 2.2, "kinetic_energy_and_motion": "Ge 80%, Dy 20%"}, {"frequency_cm-1": 247, "symmetry": "Eg", "allowed_in": "Raman", "gruneisen_parameter": 1.7, "slope_cm-1_per_GPa": 2.9, "kinetic_energy_and_motion": "Rh 64%, Ge 36%; stretches Rh–Ge"}, {"frequency_cm-1": 254, "symmetry": "T1u", "allowed_in": "infrared", "gruneisen_parameter": 1.55, "slope_cm-1_per_GPa": 2.7, "kinetic_energy_and_motion": "Ge 49%, Rh 47%; stretches Rh–Ge"}], "bulk_modulus_GPa": 147}, "ground_state": {"method": "r²SCAN", "program": "our DFT code", "energy_above_hull_meV_per_atom": 0, "magnetic_order_without_4f_moments": "none"}, "notes_on_the_results": {"notes": ["If it's really a metal, free electrons largely hide the infrared lines.", "A separate calculation of its harmonic spectrum, by frozen waves, found no imaginary mode at its own wavevectors."]}, "run_times": {"this_property": ["Our DFT code, r²SCAN relaxation in a fixed cell, 3 runs (17 atoms, 7×7×7 k-mesh): from 18 s to 39 s (both of those: 3 steps) on 16 vCPUs (Intel Xeon), summing to 78 s.", "Our DFT code, r²SCAN DFPT Γ-point phonons with their ground state, 3 runs (17 atoms, 7×7×7 k-mesh): 48 to 58 min each on 16 vCPUs (Intel Xeon), summing to 2.6 h.", "Together these used 42 vCPU-hours."]}}